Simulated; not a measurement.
{"material": "amorphous Hf₄₆Ti₃₀La₂₄ oxide", "family": "amorphous high-κ oxides", "design": {"base": "Hf", "second": "Ti", "second_percent": 30, "third": "La", "third_percent": 24, "fourth": null, "fourth_percent": 0, "nitrogen": 0}, "nominal_atomic_percent": {"Hf": 15.97, "La": 8.33, "O": 65.28, "Ti": 10.42}, "method": "The learned potential PET-MAD-S 1.6 cooled 6 melts of about 99 atoms (starting temperature 4200 to 4500 K) at 93 to 99 K/ps, with its pressure corrected to DFT's, to 45% of their starting temperature, and then to 300 K in a few ps. r²SCAN+rVV10 then relaxed each glass's atoms and volume at 0 K. Springs kept the hot anions from pairing. So fast a quench leaves more disorder than a real glass has, and the composition may really crystallise or unmix. VASP then calculated the cells in r²SCAN+rVV10 at one k-point, without spin. A cell counts as relaxed if no force is over 0.15 eV/Å. A learned potential proposes how the ions follow a strain or a field, and directions in which it slides are pinned. That can leave one cell's modulus a fifth too high. The moduli are Voigt's averages, an upper bound. Neighbours are counted within 1.32 times the cation's usual distance to its three nearest anions, and their means are over the cations. The mean bond length averages each kind of bond's median. The formation energy is from the elements' crystals and molecules, whose runs had their own cutoff and k-meshes, with no correction. The electrons' responses are plain r²SCAN's. The spectrum is of independent electrons on a finer mesh, with the empty bands raised by HSE06's shift. Tauc's line is fitted where α is 30,000 to 200,000 per cm, and no gap is given where it ends well below the cells' lowest transitions. The index is at 633 nm, from ε∞ in a finite field, with that spectrum's dispersion.", "check_against_measurements": {"summary": "Against measurements on dense films and bulk glasses of oxides and oxynitrides, this method's mean error, and its root-mean-square error in a change, were: density 1% low and 5% (45 cases); Young's modulus 18% low and 21% (29 cases); index 1% high and 3% (34 cases); dielectric constant κ 3% low and 37% (76 cases); Tauc gap 13% low and 23% (31 cases, and 1 with no value). Over amorphous materials of all sorts, they were 1% high and 2% for 50 bond lengths, and 1% high and 13% for 53 coordination numbers. No formation energy or thermal conductivity was compared.", "properties": {"density": {"bar": "met", "least_change_taken_as_resolved": "12%"}, "Young's modulus": {"bar": "missed, with an error in a change of 21% (23% among films), against a bar of 11% and 64% for predicting no change", "least_change_taken_as_resolved": "26%"}, "refractive index": {"bar": "missed, with an error in a change of 4.1% among films, against a bar of 3.5% and 19% for predicting no change", "least_change_taken_as_resolved": "7%"}, "dielectric constant κ": {"bar": "missed, with an error in a change of 37% (45% among films), against a bar of 15% and 90% for predicting no change", "least_change_taken_as_resolved": "57%"}, "Tauc gap": {"bar": "missed, with an error in a change of 23%, against a bar of 9% and 39% for predicting no change", "least_change_taken_as_resolved": "26%"}, "mean bond length": {"bar": "missed, with an error in a change of 2.7% among films, against a bar of 2% and 22% for predicting no change", "least_change_taken_as_resolved": "4%"}, "mean coordination number": {"bar": "missed, with an error in a change of 13% (15% among films), against a bar of 10% and 69% for predicting no change", "least_change_taken_as_resolved": "17%"}}}, "density_g_per_cm3": {"mean": 7.065, "standard_error": 0.074, "cells": 6}, "youngs_modulus_gpa": {"mean": 112.688, "standard_error": 5.996, "cells": 6}, "refractive_index": {"mean": 2.147, "standard_error": 0.011, "cells": 4}, "static_dielectric_constant": {"mean": 22.829, "standard_error": 0.299, "cells": 4}, "tauc_gap_ev": {"mean": 4.376, "standard_error": 0.049, "cells": 4}, "mean_coordination": {"mean": 6.309, "standard_error": 0.063, "cells": 6}, "mean_bond_length_angstrom": {"mean": 2.171, "standard_error": 0.005, "cells": 6}, "formation_energy_ev_per_atom": {"mean": -3.647, "standard_error": 0.009, "cells": 6}, "reuss_lower_bound_on_youngs_modulus_gpa": 95.191, "neighbours": {"Hf": {"O": {"number": 6.411, "median_distance_angstrom": 2.107}}, "La": {"O": {"number": 7.42, "median_distance_angstrom": 2.503}}, "O": {"Hf": {"number": 1.566, "median_distance_angstrom": 2.107}, "La": {"number": 0.954, "median_distance_angstrom": 2.503}, "Ti": {"number": 0.838, "median_distance_angstrom": 1.912}}, "Ti": {"O": {"number": 5.258, "median_distance_angstrom": 1.912}}}, "spectrum": {"note": "Near and below the gap it includes the defect states that so fast a quench leaves.", "photon_energy_ev": [3.4, 3.9, 4.4, 4.9, 5.4, 5.9, 6.4, 6.9, 7.4], "epsilon_2": [0.0, 0.0, 0.043, 0.434, 1.479, 2.512, 3.029, 3.774, 4.666]}, "notes_on_the_results": {"remarks": ["HSE06's highest filled and lowest empty levels at Γ, which may be a defect's, lie 4.44, 4.18, 4.40, 4.21 eV apart in the cells. It puts the six levels on each side of the gap 1.21 eV further apart, on average, than r²SCAN does.", "Tauc's line is fitted to the cells' mean r²SCAN spectrum of independent electrons, raised by that much, where α is 30,000 to 200,000 cm⁻¹. α first reaches 10,000 cm⁻¹ at 4.60 eV and 100,000 cm⁻¹ at 5.20 eV.", "The cells' own indices are 2.162, 2.162, 2.151, 2.114, and those cells' mean density is 7.135 g/cm³."]}, "run_times": ["melt and quench on the learned potential PET-MAD-S 1.6 (with VASP's single points, to correct its pressure), 6 runs (98 to 103 atoms): 8,636 to 11,924 s each on 4 vCPUs (AMD EPYC).", "r²SCAN+rVV10 relaxation in VASP, 6 runs (98 to 103 atoms): 312 to 4,009 s each on 16 vCPUs (AMD EPYC, Intel Xeon).", "r²SCAN response to a field in VASP, 4 runs (98 to 101 atoms): 1,166 to 2,893 s each on 16 vCPUs (AMD EPYC, Intel Xeon).", "r²SCAN+rVV10 force constants in VASP, 4 runs (98 to 101 atoms): 1,173 to 1,312 s each on 16 vCPUs (AMD EPYC, Intel Xeon).", "r²SCAN+rVV10 elastic constants in VASP, 6 runs (98 to 103 atoms): 1,326 to 4,467 s each on 16 vCPUs (AMD EPYC, Intel Xeon).", "HSE06 levels in VASP, 4 runs (98 to 101 atoms): 248 to 572 s each on 16 vCPUs (AMD EPYC, Intel Xeon).", "r²SCAN optical spectrum in VASP, 4 runs (98 to 101 atoms): 967 to 1,443 s each on 16 vCPUs (AMD EPYC, Intel Xeon)."]}